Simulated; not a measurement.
{"formula": "Te", "space_group": "R-3", "property": "Seebeck coefficient against doping and temperature", "of": {"carriers": "electrons"}, "method": {"name": "Boltzmann equation at a constant relaxation time, on r²SCAN's bands with spin–orbit coupling and without rVV10", "program": "The DFT code and BoltzTraP2 26.3.1", "known_error": "In our tests on 18 doped crystals with gaps under 1 eV in r²SCAN, it missed 76 measured coefficients by 24 μV/K in the median, and nine in ten by under 100."}, "notes": ["BoltzTraP2 interpolated the bands from 795 k-points that symmetry leaves distinct, and misses further points near the edges by about 8 meV.", "Each mass is that of one parabolic band with as many electrons and the same conductivity or Seebeck coefficient. Those are of the electrons alone, and count the undoped crystal's own among them.", "The values without an axis are for grains of all orientations side by side.", "While one sign of carrier conducts, the coefficient depends on how the relaxation time changes with energy, and not on its length. The second set of values has scattering in proportion to the density of states, which in doped crystals missed measurements by more, nearly always falling short, and sometimes had the wrong sign.", "The highest power factor is sought among the dopings of 10¹⁷ to 10²¹ per cm³ that give the coefficient the carriers' own sign, and leave the Fermi level within 0.5 eV of the gap.", "Doping only moves the Fermi level in the static crystal's bands, which is crude at 10²¹ per cm³. Phonon drag and polarons are left out, and whether the crystal can be so doped or so heated isn't calculated.", "The remaining notes are on the crystal's structure and ground state.", "Without spin–orbit coupling, a narrow gap in r²SCAN+rVV10 of a compound of Sb, Te, Hg or Tl can be too wide as well as too narrow."], "caution": "Some of these results are doubtful; see the notes after them.", "structure": {"cell": {"a": 12.228, "c": 4.813}, "sites": [["Te", "18f", 0.0377, 0.2191, 0.1476]], "relaxed_in": "r²SCAN+rVV10", "starting_structure": "a calculated one from the Alexandria database"}, "values": {"net_doping_per_cm3": [1e+18, 1e+19, 1e+20, 1e+21], "seebeck_coefficient_microvolt_per_K": {"300 K": [-510, -318, -165, -72], "600 K": [-320, -456, -276, -123], "900 K": [19, -152, -323, -159]}, "seebeck_coefficient_with_scattering_by_density_of_states_microvolt_per_K": {"300 K": [-410, -217, -56, -19], "600 K": [-326, -336, -156, -43], "900 K": [-28, -150, -220, -80]}, "seebeck_coefficient_by_axis_microvolt_per_K": {"a": {"300 K": [-507, -315, -162, -70], "600 K": [-310, -452, -273, -120], "900 K": [35, -136, -319, -156]}, "c": {"300 K": [-524, -332, -181, -81], "600 K": [-374, -476, -294, -135], "900 K": [-67, -226, -342, -171]}}, "conductivity_over_relaxation_time_1e18_per_ohm_m_s": {"300 K": [0.13, 1.3, 11, 70], "600 K": [0.15, 0.88, 8.2, 61], "900 K": [1.5, 1.6, 6.5, 53]}, "conductivity_over_relaxation_time_by_axis_1e18_per_ohm_m_s": {"a": {"300 K": [0.17, 1.7, 14, 85], "600 K": [0.19, 1.1, 10, 74], "900 K": [1.9, 2.0, 7.9, 63]}, "c": {"300 K": [0.059, 0.59, 5.3, 39], "600 K": [0.076, 0.45, 4.3, 35], "900 K": [0.72, 0.82, 3.6, 31]}}, "undoped_seebeck_coefficient_microvolt_per_K": {"300 K": -14, "600 K": 31, "900 K": 39}, "undoped_seebeck_coefficient_with_scattering_by_density_of_states_microvolt_per_K": {"300 K": -283, "600 K": -90, "900 K": -12}, "undoped_seebeck_coefficient_by_axis_microvolt_per_K": {"a": {"300 K": -15, "600 K": 44, "900 K": 56}, "c": {"300 K": -9, "600 K": -39, "900 K": -46}}, "undoped_conductivity_over_relaxation_time_1e18_per_ohm_m_s": {"300 K": 0.00017, "600 K": 0.13, "900 K": 1.5}, "undoped_conductivity_over_relaxation_time_by_axis_1e18_per_ohm_m_s": {"a": {"300 K": 0.00022, "600 K": 0.16, "900 K": 1.9}, "c": {"300 K": 7.7e-05, "600 K": 0.061, "900 K": 0.72}}, "undoped_carriers_of_each_sign_per_cm3": {"300 K": 660000000000000.0, "600 K": 7.1e+17, "900 K": 1.1e+19}, "fermi_level_above_the_conduction_band_bottom_eV": {"300 K": [-0.08, -0.02, 0.06, 0.17], "600 K": [-0.24, -0.13, -0.01, 0.15], "900 K": [-0.27, -0.24, -0.09, 0.11]}, "conductivity_mass_in_electron_masses": {"300 K": [0.21, 0.21, 0.25, 0.4], "600 K": [0.32, 0.32, 0.34, 0.46], "900 K": [0.43, 0.43, 0.44, 0.54]}, "seebeck_mass_in_electron_masses": {"300 K": [1.1, 1.2, 1.5, 2.5], "600 K": [1.8, 1.8, 2.0, 2.3], "900 K": [2.1, 2.1, 2.1, 2.2]}, "highest_power_factor_over_relaxation_time_1e10_W_per_m_K2_s": {"300 K": 41, "600 K": 96, "900 K": 130}, "doping_at_that_power_factor_per_cm3": {"300 K": 5e+20, "600 K": 6e+20, "900 K": 9e+20}, "seebeck_coefficient_at_that_power_factor_microvolt_per_K": {"300 K": -100, "600 K": -151, "900 K": -170}, "gap_of_these_bands_eV": 0.56}, "ground_state": {"method": "r²SCAN+rVV10", "program": "dft", "energy_above_hull_meV_per_atom": 27, "magnetic_order": "none"}, "notes_on_the_results": {"notes": ["The undoped crystal's own electrons and holes change the coefficient by 10 μV/K or more up to 10¹⁸ per cm³ at 600 K and up to 10²⁰ at 900 K, and the second set's often at heavier doping and lower temperature too. Those values, of which some even have their sign reversed, hang on the gap, and on giving electrons and holes the same relaxation time. r²SCAN usually makes a gap too narrow. HSE06 gives these bands a gap of 0.77 eV.", "The bands have a gap of 0.56 eV, against a gap of 0.60 eV without spin–orbit coupling.", "Within 0.3 eV of their bottom, the conduction bands have minima at a point near k = (0.44, −0.35, 0.18) (6 valleys), at a point near k = (0, 0.01, 0.38) (2 valleys, 0.03 eV higher), at a point near k = (0.94, −0.61, 0.12) (6 valleys, 0.09 eV higher), at a point near k = (0.01, 0, 0.37) (2 valleys, 0.26 eV higher) and further off at other points. Here k is in the reciprocal axes of the conventional cell. Valleys with a barrier of under 15 meV between them count as one.", "The undoped values hang on the gap, and the coefficient above all on the assumption that electrons and holes have the same relaxation time. At 600 and 900 K the two sets disagree even in its sign, so the bands alone don't settle it. At 300 K they hold only for a perfect crystal, since a real one's defects can outnumber so few carriers. At 300 K the coefficient can be tens of μV/K off, since the sums count no state over 18 kT from the Fermi level.", "The remaining notes are on the crystal's structure and ground state.", "The crystal lies 27 meV per atom above another structure of this formula, a measured one (COD 9008580) in space group P3_221, whose strongest bonds, judged by their lengths, form chains."]}, "run_times": {"this_property": ["r²SCAN single point, 2 runs (6 atoms): 6 s (54 k-points) and 9 s (200 k-points) on 4 vCPUs (AMD EPYC).", "r²SCAN single point with band energies, 6 runs (6 atoms, 112 k-points): from 7 s (bands at 23 k-points) to 18 s (bands at 135 k-points) on 4 vCPUs (AMD EPYC), summing to 63 s.", "r²SCAN+SOC single point with band energies, 4 runs (6 atoms, 112 k-points): from 11 s (bands at 37 k-points) to 40 s (bands at 273 k-points) on 16 vCPUs (AMD EPYC), summing to 2.0 min.", "BoltzTraP2, band interpolation and Boltzmann transport (6 atoms, 8 bands, 795 irreducible k-points): 22 s on 4 vCPUs (Intel Xeon).", "BoltzTraP2, band interpolation and search for valleys (6 atoms, 8 bands, 795 irreducible k-points): 20 s on 4 vCPUs (Intel Xeon).", "Together these used 39 vCPU-minutes."]}}